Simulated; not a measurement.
{"material": "amorphous SiO₂/largely crystalline HfO₂ with an oxide layer of 75% Sn and 25% Ti", "family": "dipole layers between amorphous silica and largely crystalline hafnia", "design": {"dopant": "Ti", "codopant": "Sn", "share": 75}, "added_cations_1e14_per_cm2": {"Sn": 5.44, "Ti": 1.81}, "method": "Learned potentials made this structure. NEP89 quenched the two films, and PET-MAD relaxed them, and then, with every mass set to 25 u, melted the middle of the stack at 5000 K, held it at 3200 K for 4.5 ps, cooled it to 1400 K in 9 ps and then to 100 K, and relaxed it. r²SCAN at 500 eV (PAW, Γ point, dipole correction) then relaxed it for up to 12 steps, towards 0.12 eV/Å. Atoms tagged 0 stayed where the potentials put them, and those tagged 2 moved as one body. The undoped stacks' and crystalline oxides' values were calculated beforehand in the DFT code, with the same PAW files. A threshold shift is the vacuum step of a blank, which is the same stack with a layer of HfO₂, less this stack's.", "check_against_measurements": "This method missed its check: for six elements, differences between mean shifts were 0.32 V off, where 0.25 was allowed and predicting no change gives 0.44. That supports a large change's direction, and not its size. The other quantities are unchecked. No measured shift was compared for Sn. Measured with Ti alone, in other stacks: about +0.25 V for 1 nm of its oxide (Maeng et al., Applied Physics Letters 96, 082905, 2010).", "limits": "There is no silicon channel, gate metal or fixed charge, and the layer was put at the interface by hand. The potentials have no explicit long-range electrostatics. PET-MAD's energies favour large dipoles more than r²SCAN's do, so it probably exaggerates differences between layers. The slab's free faces can set its gap. The melt's height is fixed by an assumed volume for each oxide, which the added thickness mostly repeats.", "note": "This is one small glass. Its step scatters from glass to glass by 0.6 to 1.2 V, depending on the layer, so only the mean of many is a prediction. A state's shares are as the DFT code divides it among the atoms, and another division would give other shares.", "zero_of_the_shifts": "The blank only adds HfO₂ to HfO₂, which should shift nothing, yet its vacuum step lies 0.26 ± 0.05 V from that of the stack with no layer, for an unknown cause. So the zero of these shifts is unsure by about that much, and those from the blank were mostly more negative than the measured ones. This layer's mean shift is negative from the blank and positive from the stack with no layer, so the calculation doesn't show which way it moves a threshold.", "threshold_shift_of_all_cells_V": {"mean": -0.177, "standard_error": 0.064, "cells": 120, "mean_from_the_stack_with_no_layer": 0.059}, "r2SCAN": {"vacuum_step_hafnia_less_silica_eV": -1.324, "slab_gap_eV": 2.787, "highest_filled_state_shares": {"O": 0.95, "Si": 0.0, "Hf": 0.05, "Sn": 0.0, "Ti": 0.0}, "lowest_empty_state_shares": {"O": 0.56, "Si": 0.02, "Hf": 0.04, "Sn": 0.36, "Ti": 0.02}, "threshold_shift_V": -0.264, "largest_force_left_eV_per_angstrom": 0.071, "dopants": {"Sn": {"effective_coordination_number": 4.38, "oxygen_bond_angstrom": 1.98, "share_of_its_oxygens_on_Si": 0.59, "share_of_its_oxygens_on_Hf": 0.23}, "Ti": {"effective_coordination_number": 4.09, "oxygen_bond_angstrom": 1.883, "share_of_its_oxygens_on_Si": 0.38, "share_of_its_oxygens_on_Hf": 0.38}}, "Si_O_Si_bridges": 39, "oxygens_on_one_Si": 18, "O_O_bonds": 0}, "structure_from_the_learned_potentials": {"cell_angstrom": [10.5, 10.5, 29.0], "elements": "O Si O O Si O O O O O O O Si Si O O Si Si O O Si O O O O O O Si Si O Si Si O Si Si Si O Si O O O Si Si O O O O O Si Si O O Si Si O O O O O O Si O O O O Si O O O O Si O O O O Hf O O Hf O O O O O O O Hf O O O O O O Hf O O O O Hf O O O Hf Hf O O Hf Hf O O O O O O O O Hf O Hf O Hf Hf O Hf O Hf O Hf O Hf Hf O Hf O O Hf O Hf Hf O O Hf O Hf O O O O Sn Sn O O O Sn Sn O O O O O Ti O Ti Sn O Sn O O", "tags": "111010100010011100000100100111111011000101011111000100100001010010110010122222112211112221212122112212111122211111121222122221212111212122211211111111111111111111111111", "positions_angstrom": [[4.768, 4.25, 10.035], [8.953, 8.871, 11.194], [0.031, 2.056, 10.46], [10.174, 3.996, 5.103], [5.491, 3.131, 10.941], [6.128, 1.006, 5.581], [5.767, 1.792, 10.052], [4.032, 7.667, 8.204], [0.287, 7.834, 7.419], [8.171, 8.088, 7.769], [3.884, 1.987, 14.26], [9.475, 1.37, 5.494], [5.433, 10.312, 6.475], [3.286, 4.331, 9.403], [9.668, 8.291, 9.79], [0.635, 2.585, 14.331], [9.619, 8.668, 8.169], [2.504, 10.096, 6.737], [2.319, 4.42, 5.482], [2.261, 8.677, 5.935], [0.765, 8.012, 5.875], [6.765, 7.014, 9.764], [1.303, 0.606, 6.364], [10.314, 9.224, 5.264], [8.163, 10.125, 15.576], [5.412, 8.695, 6.158], [7.575, 3.194, 5.405], [3.544, 1.472, 12.762], [3.588, 2.979, 15.493], [4.463, 2.53, 11.994], [6.104, 8.21, 10.632], [9.136, 1.271, 10.743], [10.262, 4.566, 9.745], [4.936, 7.294, 6.9], [5.078, 7.413, 13.429], [1.349, 2.703, 11.147], [6.409, 2.52, 7.707], [6.594, 1.3, 8.769], [6.242, 6.45, 7.347], [2.36, 3.091, 9.924], [8.523, 5.543, 8.327], [9.406, 9.541, 16.41], [10.264, 0.127, 6.148], [8.127, 1.184, 9.432], [2.04, 1.628, 12.14], [2.591, 2.022, 16.337], [7.359, 9.161, 10.985], [4.941, 9.147, 9.978], [9.132, 2.937, 5.812], [0.816, 5.0, 5.735], [6.099, 10.469, 7.958], [2.594, 5.721, 9.856], [6.217, 2.586, 6.082], [9.75, 4.507, 8.201], [1.011, 7.172, 12.097], [9.269, 3.171, 7.416], [0.504, 5.069, 7.333], [4.152, 6.164, 6.024], [0.719, 6.55, 5.171], [2.507, 8.499, 10.453], [3.755, 4.588, 6.254], [8.448, 1.897, 12.048], [2.544, 9.824, 8.329], [3.454, 4.271, 7.818], [9.646, 10.316, 11.251], [7.463, 6.754, 8.34], [5.467, 7.411, 11.883], [6.672, 3.953, 11.702], [3.888, 0.28, 6.334], [4.923, 3.544, 5.756], [3.506, 8.812, 9.236], [9.679, 10.195, 7.611], [1.266, 0.422, 19.802], [2.613, 2.355, 21.877], [10.387, 2.347, 22.072], [4.017, 7.596, 22.367], [2.645, 0.598, 23.828], [7.897, 0.599, 23.828], [10.131, 4.141, 18.398], [7.451, 2.65, 14.697], [10.381, 5.843, 22.076], [7.891, 4.098, 23.842], [0.1, 0.084, 16.378], [6.463, 7.725, 19.798], [1.052, 9.363, 13.67], [4.935, 3.467, 16.328], [9.264, 4.094, 22.367], [2.641, 4.095, 23.837], [0.206, 0.592, 23.886], [8.753, 5.826, 18.237], [2.604, 5.841, 21.88], [6.408, 4.092, 20.1], [7.854, 5.841, 21.881], [7.394, 5.883, 19.753], [7.864, 2.357, 21.881], [10.388, 9.342, 22.068], [8.822, 0.642, 20.242], [3.703, 7.519, 20.15], [1.355, 2.346, 23.459], [7.894, 7.594, 23.832], [1.182, 7.818, 19.494], [5.452, 7.601, 23.897], [4.769, 7.413, 18.278], [0.67, 1.954, 16.267], [0.804, 5.795, 18.142], [9.047, 7.576, 20.149], [4.017, 4.098, 22.366], [6.606, 2.349, 23.464], [5.134, 9.346, 22.075], [3.564, 2.359, 18.572], [9.019, 9.177, 17.997], [6.427, 0.287, 19.493], [8.396, 2.738, 17.753], [1.098, 4.122, 19.972], [3.808, 0.524, 20.301], [0.202, 7.595, 23.892], [4.829, 4.099, 18.721], [5.457, 0.598, 23.889], [9.269, 7.592, 22.364], [5.45, 4.098, 23.896], [7.78, 9.358, 19.756], [4.023, 0.599, 22.363], [2.642, 7.594, 23.834], [6.601, 5.847, 23.467], [5.138, 2.35, 22.074], [7.655, 2.333, 19.743], [5.13, 5.849, 22.081], [2.442, 9.382, 19.83], [2.612, 9.345, 21.879], [2.229, 5.838, 19.75], [10.056, 7.355, 18.361], [8.958, 3.948, 20.13], [1.354, 9.342, 23.459], [3.741, 9.412, 18.234], [7.864, 9.345, 21.88], [2.019, 2.264, 19.825], [0.2, 4.093, 23.893], [9.274, 0.594, 22.362], [6.604, 9.346, 23.461], [5.996, 5.742, 18.236], [9.89, 8.037, 15.913], [1.35, 5.842, 23.463], [3.508, 5.65, 18.277], [4.741, 0.681, 18.498], [5.972, 8.58, 14.099], [2.787, 4.361, 15.107], [4.98, 5.999, 14.207], [3.659, 4.213, 20.328], [6.774, 2.487, 16.475], [8.011, 3.482, 13.039], [6.224, 8.526, 17.384], [1.195, 6.23, 14.628], [1.119, 4.079, 12.048], [0.939, 5.684, 10.867], [0.022, 7.701, 13.889], [6.039, 2.407, 18.372], [9.045, 7.987, 12.558], [9.368, 4.78, 13.628], [3.772, 7.199, 16.348], [3.805, 10.382, 12.633], [3.249, 6.256, 14.996], [3.445, 7.712, 13.55], [0.462, 4.331, 14.52], [6.316, 9.494, 15.743], [5.662, 0.725, 16.457], [2.422, 8.967, 12.34], [10.44, 3.987, 16.264], [0.634, 2.396, 18.243]]}, "structure_after_r2SCAN": {"cell_angstrom": [10.5, 10.5, 29.0], "elements": "O Si O O Si O O O O O O O Si Si O O Si Si O O Si O O O O O O Si Si O Si Si O Si Si Si O Si O O O Si Si O O O O O Si Si O O Si Si O O O O O O Si O O O O Si O O O O Si O O O O Hf O O Hf O O O O O O O Hf O O O O O O Hf O O O O Hf O O O Hf Hf O O Hf Hf O O O O O O O O Hf O Hf O Hf Hf O Hf O Hf O Hf O Hf Hf O Hf O O Hf O Hf Hf O O Hf O Hf O O O O Sn Sn O O O Sn Sn O O O O O Ti O Ti Sn O Sn O O", "tags": "111010100010011100000100100111111011000101011111000100100001010010110010122222112211112221212122112212111122211111121222122221212111212122211211111111111111111111111111", "positions_angstrom": [[4.629, 4.146, 10.085], [8.8, 8.835, 11.185], [-0.091, 1.958, 10.381], [10.174, 3.996, 5.103], [5.32, 3.006, 10.976], [6.128, 1.006, 5.581], [5.767, 1.764, 10.047], [4.032, 7.667, 8.204], [0.287, 7.834, 7.419], [8.171, 8.088, 7.769], [3.59, 1.721, 14.133], [9.475, 1.37, 5.494], [5.433, 10.312, 6.475], [3.191, 4.258, 9.388], [9.596, 8.334, 9.797], [0.004, 2.309, 14.042], [9.619, 8.668, 8.169], [2.504, 10.096, 6.737], [2.319, 4.42, 5.482], [2.261, 8.677, 5.935], [0.765, 8.012, 5.875], [6.746, 6.99, 9.761], [1.303, 0.606, 6.364], [10.314, 9.224, 5.264], [7.427, 9.732, 15.584], [5.412, 8.695, 6.158], [7.575, 3.194, 5.405], [3.327, 1.202, 12.631], [2.989, 2.591, 15.32], [4.265, 2.238, 11.881], [5.984, 8.121, 10.641], [9.029, 1.206, 10.744], [10.201, 4.478, 9.747], [4.936, 7.294, 6.9], [4.739, 6.954, 13.271], [1.22, 2.583, 11.073], [6.409, 2.52, 7.707], [6.594, 1.3, 8.769], [6.242, 6.45, 7.347], [2.234, 3.018, 9.864], [8.523, 5.543, 8.327], [8.731, 9.118, 16.304], [10.264, 0.127, 6.148], [8.098, 1.086, 9.399], [1.842, 1.421, 12.013], [1.931, 1.571, 15.979], [7.199, 9.117, 11.017], [4.828, 9.093, 10.034], [9.132, 2.937, 5.812], [0.816, 5.0, 5.735], [6.099, 10.469, 7.958], [2.509, 5.646, 9.865], [6.217, 2.586, 6.082], [9.75, 4.507, 8.201], [0.768, 7.06, 12.05], [9.269, 3.171, 7.416], [0.504, 5.069, 7.333], [4.152, 6.164, 6.024], [0.719, 6.55, 5.171], [2.357, 8.379, 10.388], [3.755, 4.588, 6.254], [8.268, 1.902, 11.958], [2.544, 9.824, 8.329], [3.454, 4.271, 7.818], [9.49, 10.273, 11.361], [7.463, 6.754, 8.34], [5.286, 7.206, 11.794], [6.355, 3.869, 11.87], [3.888, 0.28, 6.334], [4.923, 3.544, 5.756], [3.425, 8.76, 9.244], [9.679, 10.195, 7.611], [0.366, -0.14, 19.54], [1.653, 1.754, 21.667], [9.428, 1.746, 21.862], [3.058, 6.995, 22.157], [1.686, -0.003, 23.618], [6.937, -0.003, 23.619], [9.318, 3.549, 18.214], [6.983, 2.364, 14.676], [9.421, 5.242, 21.866], [6.931, 3.496, 23.633], [-0.595, -0.332, 16.157], [5.554, 7.074, 19.725], [0.832, 9.12, 13.715], [4.27, 3.059, 16.243], [8.304, 3.492, 22.158], [1.681, 3.494, 23.628], [-0.753, -0.009, 23.677], [7.937, 5.241, 18.012], [1.645, 5.24, 21.67], [5.526, 3.496, 19.893], [6.895, 5.24, 21.672], [6.58, 5.253, 19.55], [6.904, 1.756, 21.672], [9.428, 8.74, 21.858], [7.92, 0.026, 20.017], [2.805, 6.942, 19.978], [0.395, 1.745, 23.25], [6.934, 6.993, 23.623], [0.302, 7.244, 19.338], [4.493, 7.0, 23.687], [4.005, 6.875, 18.241], [0.012, 1.521, 15.937], [-0.027, 5.23, 17.985], [8.121, 6.991, 19.921], [3.057, 3.496, 22.157], [5.646, 1.748, 23.254], [4.174, 8.745, 21.866], [2.766, 1.77, 18.312], [8.315, 8.667, 17.845], [5.503, -0.228, 19.482], [7.626, 2.184, 17.6], [0.223, 3.511, 19.772], [2.864, -0.018, 20.078], [-0.757, 6.994, 23.682], [4.016, 3.534, 18.506], [4.497, -0.004, 23.68], [8.309, 6.991, 22.154], [4.49, 3.496, 23.686], [6.835, 8.763, 19.496], [3.063, -0.002, 22.154], [1.682, 6.993, 23.625], [5.641, 5.245, 23.258], [4.178, 1.749, 21.865], [6.796, 1.719, 19.564], [4.171, 5.248, 21.871], [1.534, 8.826, 19.616], [1.652, 8.744, 21.669], [1.376, 5.247, 19.537], [9.216, 6.788, 18.183], [8.073, 3.39, 19.94], [0.394, 8.741, 23.25], [2.91, 8.82, 18.062], [6.904, 8.744, 21.67], [1.204, 1.675, 19.575], [-0.76, 3.492, 23.684], [8.314, -0.008, 22.152], [5.644, 8.745, 23.252], [5.201, 5.195, 18.047], [9.268, 7.648, 15.746], [0.39, 5.24, 23.254], [2.71, 5.149, 18.074], [3.92, 0.097, 18.327], [5.71, 7.853, 14.208], [2.203, 3.979, 14.934], [4.45, 5.476, 13.879], [2.756, 3.604, 20.081], [6.049, 1.943, 16.299], [7.701, 3.299, 13.131], [5.564, 8.246, 17.576], [0.835, 5.995, 14.553], [1.01, 3.927, 12.034], [0.87, 5.548, 10.876], [-0.292, 7.497, 13.862], [5.247, 1.796, 18.164], [8.827, 7.878, 12.5], [9.021, 4.679, 13.571], [3.454, 6.766, 16.143], [3.564, 10.11, 12.572], [2.825, 5.859, 14.802], [3.159, 7.413, 13.417], [0.057, 4.04, 14.441], [5.644, 8.944, 15.762], [4.879, 0.199, 16.242], [2.137, 8.745, 12.296], [9.853, 3.554, 16.071], [-0.073, 1.873, 17.922]]}, "run_times": ["melt and quench of 2 cells with the learned potential PET-MAD, 64 runs (168 atoms): 2,033 to 5,583 s each on 4 vCPUs (AMD EPYC, Intel Xeon).", "r²SCAN relaxation, 127 runs (168 atoms): 109 to 1,089 s each on 16 vCPUs (AMD EPYC, Intel Xeon).", "HSE06 single point, 3 runs (168 atoms): 490 to 1,494 s each on 16 vCPUs (AMD EPYC, Intel Xeon)."]}